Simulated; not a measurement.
{"formula": "Y3IrO7", "space_group": "P2_1/m", "property": "dielectric response", "method": {"name": "r²SCAN finite displacements for the vibrations and the Born charges, by forces and Berry phases, and HSE06 perturbation theory for the electronic permittivity, at 0 K, in its magnetic order", "program": "dft", "known_error": "In our tests of this method on magnetic insulators in which HSE06 gave a value, most of them with a U, the electronic permittivity was typically 5% from the measured one (12 crystals, whose mean errors reached 10%), and the static one typically 7% (15, many measured at room temperature, whose mean errors reached 21%), but no tested crystal had a moment on a 4d or 5d metal."}, "notes": ["Perturbation theory here doesn't take r²SCAN with spin, so the electronic permittivity is HSE06's, on the same structure.", "The indices and the reflectance, at normal incidence, hold well below the gap and above the vibrations, and the polarisability is by Clausius and Mossotti's relation. A single permittivity is a mean over directions, and the single index and the reflectance follow from the mean electronic permittivity. The principal indices are listed lowest first, and the birefringence is their spread.", "Tensors have x along a and y in the plane of a and b, and a Born tensor is that of the atom at its site's listed position, with a row for each direction of the field. An element's sites are numbered in the structure's order.", "The listed frequencies are harmonic, at Γ and transverse, with each degenerate set given once, and a negative one is imaginary. Stability away from Γ wasn't calculated.", "The values leave out spin–orbit coupling.", "The remaining notes are on the crystal's structure and ground state.", "The magnetic orders were compared without spin–orbit coupling, which is strong on Ir, and can change which is lowest.", "r²SCAN can choose the wrong magnetic order, or give one to a crystal that really has none."], "caution": "Some of these results are doubtful; see the notes after them.", "structure": {"cell": {"a": 6.305, "b": 7.321, "c": 6.462, "beta": 109.96}, "sites": [["Y", "2a", 0, 0, 0], ["Y", "2e", 0.0705, 0.25, 0.5172], ["Y", "2e", 0.5177, 0.25, 0.0634], ["Ir", "2d", 0.5, 0, 0.5], ["O", "2e", 0.1476, 0.25, 0.8774], ["O", "2e", 0.4067, 0.25, 0.3967], ["O", "2e", 0.8949, 0.25, 0.1601], ["O", "4f", 0.1892, 0.5393, 0.4572], ["O", "4f", 0.4221, 0.535, 0.1746]], "relaxed_in": "r²SCAN", "starting_structure": "a guess, made by putting other elements into another crystal's structure, and relaxing or resizing it with learned potentials"}, "values": {"static_permittivity": null, "electronic_permittivity": 5.06, "ionic_permittivity": null, "refractive_index": 2.25, "principal_refractive_indices": [2.179, 2.276, 2.289], "birefringence": 0.11, "reflectance_below_the_gap": 0.148, "electronic_polarisability_Å3_per_formula_unit": 19.2, "static_permittivity_tensor": null, "electronic_permittivity_tensor": [[5.21, 0, 0.11], [0, 5.18, 0], [0.11, 0, 4.77]], "born_charges_e": [{"site": "Y1", "mean": 4.01, "tensor": [[3.78, -0.13, 0.76], [0.14, 4.33, 0.25], [0.6, -0.13, 3.92]]}, {"site": "Y2", "mean": 4.28, "tensor": [[5.26, 0, -0.68], [0, 3.67, 0], [0, 0, 3.9]]}, {"site": "Y3", "mean": 4.05, "tensor": [[4.21, 0, -0.35], [0, 3.74, 0], [-0.77, 0, 4.21]]}, {"site": "Ir", "mean": 5.3, "tensor": [[6.22, 0.14, 0.49], [0.62, 4.72, -2.07], [0.49, -0.08, 4.96]]}, {"site": "O1", "mean": -2.75, "tensor": [[-2.83, 0, -0.25], [0, -2.47, 0], [0.03, 0, -2.95]]}, {"site": "O2", "mean": -2.12, "tensor": [[-1.59, 0, 0.18], [0, -3.97, 0], [0.05, 0, -0.78]]}, {"site": "O3", "mean": -2.78, "tensor": [[-2.88, 0, 0.01], [0, -2.48, 0], [-0.29, 0, -2.98]]}, {"site": "O4", "mean": -2.64, "tensor": [[-4.28, 0.14, -0.35], [0.63, -2.15, -0.03], [-0.3, -0.06, -1.5]]}, {"site": "O5", "mean": -2.35, "tensor": [[-1.79, -0.07, 0.27], [-0.08, -1.62, 0.18], [0.24, 0.26, -3.64]]}], "infrared_active_frequencies_cm-1": [-65, -47, 100, 112, 127, 135, 138, 146, 163, 164, 170, 209, 217, 224, 233, 243, 285, 309, 317, 326, 331, 350, 375, 382, 388, 405, 436, 447, 477, 515, 521, 550, 587, 593, 637, 700], "permittivity_that_each_adds": null, "other_optical_frequencies_cm-1": [118, 125, 137, 168, 178, 213, 226, 235, 246, 306, 308, 333, 353, 362, 373, 379, 403, 425, 463, 484, 497, 545, 597, 649, 681, 750, 774], "highest_polar_longitudinal_frequency_cm-1": 763}, "ground_state": {"method": "r²SCAN", "program": "dft", "energy_above_hull_meV_per_atom": 11, "magnetic_order": "antiferromagnetic"}, "notes_on_the_results": {"notes": ["The static permittivity is too unsure to count as a result. A vibration at Γ is imaginary, at 65i cm⁻¹, so in r²SCAN the crystal would distort, unless zero-point motion or heat holds it. The ions' response holds only at a minimum. Moving the atoms along the vibration at 65i cm⁻¹ would lower the space group to P2_1. From the electrons and the real vibrations alone, the static permittivity would be 16.0 along b, and from 17.0 to 22.5 in the plane of a and c, with a mean of 18.5.", "The lowest optical vibration's kinetic energy is 88% Y and 12% O, and the highest one's 100% O.", "By site, the lowest vibration's kinetic energy is 88% Y1.", "Where the gap without exact exchange is narrow or closed, as it is here, HSE06's electronic permittivity can be far off.", "Whether it has a gap depends on its magnetic state, since it is a metal in at least one other that was tried.", "The structure's symmetry forbids piezoelectricity.", "For comparison, the crystal was relaxed again and calculated wholly in PBEsol, with a U of 2.5 eV on Ir. Its volume there is 1.7% smaller. That gives a mean electronic permittivity of 7.32 and no firm static one, with the lowest vibration at 71i cm⁻¹. That relaxation, and any run in PBEsol with phonons or Berry phases, count in this record's times, but not in its values.", "The remaining notes are on the crystal's structure and ground state.", "The crystal's relaxation began in space group Cmcm with 22 atoms in the primitive cell, and didn't keep that symmetry.", "The crystal lies 11 meV per atom above another structure of this formula, one from Alexandria in space group Cmcm.", "Against the structure on which the magnetic orders were first compared, the lowest one's relaxation strains the crystal by up to 1.5% and shifts atoms by up to 0.13 Å.", "Without a U, the gap in r²SCAN of a compound with moments on an open d shell can be several times too narrow.", "By the formula's charges, its Ir has four 5d electrons, and in an octahedron spin–orbit coupling usually leaves such an ion with no moment (J = 0). So the real crystal may well have no moments on Ir, and no order of them. In our tests K₂OsBr₆ and Ba₂YIrO₆ kept their moments even with the coupling, though both are really non-magnetic (Warzanowski et al., doi:10.1103/PhysRevB.108.125120, 2023; and Hammerath et al., arXiv:1707.06027, 2017)."]}, "run_times": {"this_property": ["r²SCAN finite-difference Γ-point phonons with their ground state (44 atoms, 72 k-points, spin-polarised): 1.9 h on 16 vCPUs (AMD EPYC).", "r²SCAN single point with Berry-phase polarisation, 39 runs (44 atoms, 90 k-points, spin-polarised): 4.1 to 21 min each on 16 vCPUs, summing to 6.9 h.", "HSE06 single point (44 atoms, 16 k-points, spin-polarised): 2.3 min on 16 vCPUs (AMD EPYC).", "HSE06 DFPT permittivity and Born charges with their ground state (44 atoms, 16 k-points, spin-polarised): 86 min on 32 vCPUs (AMD EPYC).", "PBEsol+U single point, 4 runs (44 atoms, spin-polarised): from 14 s (24 k-points) to 77 s (96 k-points) on 16 vCPUs (AMD EPYC), summing to 2.5 min.", "PBEsol+U search for the lowest filling of the orbitals (44 atoms, 4 k-points, spin-polarised, light settings): 40 s on 4 vCPUs (AMD EPYC).", "PBEsol+U relaxation (44 atoms, 36 k-points, spin-polarised, 7 steps): 41 s on 16 vCPUs (AMD EPYC).", "PBEsol+U single point with band energies, 5 runs (44 atoms, 72 k-points, spin-polarised): from 33 s (bands at 10 k-points) to 95 s (bands at 73 k-points) on 16 vCPUs (AMD EPYC), summing to 5.5 min.", "PBEsol+U DFPT Γ-point phonons, permittivity and Born charges with their ground state (44 atoms, 72 k-points, 192-point k-mesh for the field's response in a reduced basis, spin-polarised): 5.2 h on 32 vCPUs (Intel Xeon).", "Together these used 356 vCPU-hours."]}}